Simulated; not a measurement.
{"series": "Sc(CH3C(O)CHC(CH2)O)(acac)* → Sc(acac)* + CH3C(O)CHC(CH2)O* (acac is acetylacetonate, C5H7O2), on the clean faces of conductors", "what_changes": "the face", "about": "These values are gathered from the members' own records, and the series may have further members that aren't given here. A pair of members is compared in the methods that have both. The methods disagree on it if two put it in opposite orders, each by more than any stated margin, and it's otherwise too close to tell if one is within that margin. Signs are counted likewise. A percentage is null where the mean size is within the margin. Agreement between methods doesn't show that they're right.", "quantities": [{"quantity": "the reaction's energy, in eV", "methods_and_checks": ["Plane-wave PAW DFT. rev-vdW-DF2 made the structures and vibrations, from starts that learned potentials proposed, and r²SCAN+rVV10, optB88-vdW and RPBE are single points on those structures. optB88-vdW is close kin to rev-vdW-DF2, so their agreement shows little, and RPBE has no dispersion, so it binds large fragments too weakly. A star marks what is adsorbed. Each fragment is alone in its cell on a clean face, where a film that grows is crowded and rough. Energies are electronic, with no zero-point energy unless they say so. Against 9 binding energies of H, O and small molecules on Ru, Rh and Ir, derived from measurements, the mean absolute error was 0.33 eV (29% of the mean size) in rev-vdW-DF2, 0.49 (43%) in r²SCAN+rVV10, 0.33 (29%) in optB88-vdW and 0.29 (25%) in RPBE. In rev-vdW-DF2, all of them were too strong. RPBE's error is mostly that of NH₃ and two alkanes, which it binds too weakly or not at all. In rev-vdW-DF2, 7 differences between them of over 0.2 eV (0.61 on average) were 25% off, and 100% had the right sign. So rev-vdW-DF2 missed our pass mark (0.2 eV and 25%, with differences under 50% off and 85% right in sign). Trends between faces are barely tested. No measured case had a halogen, a precursor or a large ligand, or was on Mo or a compound. In all 26 whole reactions that were checked against tabulated enthalpies (of metal halides, carbonyls and RuO₄), all four methods put the way from the gaseous precursor to the film too far uphill, by a mean 1.6 to 1.9 eV a molecule (47% to 57% of the mean size). Their spread doesn't show this error, and how it's shared among the steps is unknown."], "members": [{"member": "Al₃Sc(111)", "rev-vdW-DF2": 0.72, "r²SCAN+rVV10": 0.66, "optB88-vdW": 0.74, "RPBE": 0.25}, {"member": "ScSi(010)", "rev-vdW-DF2": 1.77, "r²SCAN+rVV10": 1.78, "optB88-vdW": 1.82, "RPBE": 1.51}], "agreement": {"margin": 0.05, "all methods but RPBE": {"on_each_member's_sign": {"agree": 2, "disagree": 0}, "on_each_pair's_order": {"agree": 1, "disagree": 0}}, "all methods": {"on_each_member's_sign": {"agree": 2, "disagree": 0}, "on_each_pair's_order": {"agree": 1, "disagree": 0}}, "r²SCAN+rVV10 against rev-vdW-DF2": {"on_each_member's_sign": {"agree": 2, "disagree": 0}, "on_each_pair's_order": {"agree": 1, "disagree": 0}, "mean_difference": -0.025, "mean_absolute_difference_as_percent_of_the_mean_size": 2.8, "mean_absolute_difference_in_changes_between_members_as_percent_of_their_mean_size": 6.7}, "optB88-vdW against rev-vdW-DF2": {"on_each_member's_sign": {"agree": 2, "disagree": 0}, "on_each_pair's_order": {"agree": 1, "disagree": 0}, "mean_difference": 0.035, "mean_absolute_difference_as_percent_of_the_mean_size": 2.8, "mean_absolute_difference_in_changes_between_members_as_percent_of_their_mean_size": 2.9}, "RPBE against rev-vdW-DF2": {"on_each_member's_sign": {"agree": 2, "disagree": 0}, "on_each_pair's_order": {"agree": 1, "disagree": 0}, "mean_difference": -0.365, "mean_absolute_difference_as_percent_of_the_mean_size": 29.3, "mean_absolute_difference_in_changes_between_members_as_percent_of_their_mean_size": 20.0}}}, {"quantity": "the barrier, as the rise from the reactants to the highest of them, the top and the products, in eV", "methods_and_checks": ["Plane-wave PAW DFT. rev-vdW-DF2 made the structures and vibrations, from starts that learned potentials proposed, and r²SCAN+rVV10, optB88-vdW and RPBE are single points on those structures. optB88-vdW is close kin to rev-vdW-DF2, so their agreement shows little, and RPBE has no dispersion, so it binds large fragments too weakly. A star marks what is adsorbed. Each fragment is alone in its cell on a clean face, where a film that grows is crowded and rough. Energies are electronic, with no zero-point energy unless they say so. Against 15 barriers of small molecules on Ru, Rh, Ir and NiAl, derived from measurements (three are those of functionals that match molecular beams, one of them RPBE), the mean absolute error was 0.41 eV (46% of the mean size) in rev-vdW-DF2, 0.50 (55%) in r²SCAN+rVV10, 0.35 (39%) in optB88-vdW and 0.16 (18%) in RPBE. On average rev-vdW-DF2 put the 7 from the gas 0.56 eV (77%) too low, the 5 splittings on the surface 0.29 eV (31%) too low and the 3 recombinations 0.28 eV (22%) too high. In rev-vdW-DF2, 29 differences between them of over 0.2 eV (0.87 on average) were 58% off, and 86% had the right sign. So rev-vdW-DF2 missed our pass mark (0.2 eV and 25%, with differences under 50% off and 85% right in sign). RPBE met it. Trends between faces are barely tested. No measured case had a halogen, a precursor or a large ligand, or was on Mo or a silicide. In all 26 whole reactions that were checked against tabulated enthalpies (of metal halides, carbonyls and RuO₄), all four methods put the way from the gaseous precursor to the film too far uphill, by a mean 1.6 to 1.9 eV a molecule (47% to 57% of the mean size). Their spread doesn't show this error, and how it's shared among the steps is unknown."], "members": [{"member": "Al₃Sc(111)", "rev-vdW-DF2": 2.04, "r²SCAN+rVV10": 2.1, "optB88-vdW": 2.08, "RPBE": 1.64}, {"member": "ScSi(010)", "note": "On the lowest proposed path DFT couldn't converge this step's saddle, so the barrier is only an estimate, which may be too high or too low.", "rev-vdW-DF2": 2.2, "r²SCAN+rVV10": 2.45, "optB88-vdW": 2.2, "RPBE": 2.55}], "agreement": {"margin": 0.05, "all methods but RPBE": {"on_each_member's_sign": {"agree": 2, "disagree": 0}, "on_each_pair's_order": {"agree": 1, "disagree": 0}}, "all methods": {"on_each_member's_sign": {"agree": 2, "disagree": 0}, "on_each_pair's_order": {"agree": 1, "disagree": 0}}, "r²SCAN+rVV10 against rev-vdW-DF2": {"on_each_member's_sign": {"agree": 2, "disagree": 0}, "on_each_pair's_order": {"agree": 1, "disagree": 0}, "mean_difference": 0.155, "mean_absolute_difference_as_percent_of_the_mean_size": 7.3, "mean_absolute_difference_in_changes_between_members_as_percent_of_their_mean_size": 118.7}, "optB88-vdW against rev-vdW-DF2": {"on_each_member's_sign": {"agree": 2, "disagree": 0}, "on_each_pair's_order": {"agree": 1, "disagree": 0}, "mean_difference": 0.02, "mean_absolute_difference_as_percent_of_the_mean_size": 0.9, "mean_absolute_difference_in_changes_between_members_as_percent_of_their_mean_size": 25.0}, "RPBE against rev-vdW-DF2": {"on_each_member's_sign": {"agree": 2, "disagree": 0}, "on_each_pair's_order": {"agree": 1, "disagree": 0}, "mean_difference": -0.025, "mean_absolute_difference_as_percent_of_the_mean_size": 17.7, "mean_absolute_difference_in_changes_between_members_as_percent_of_their_mean_size": 468.7}}}]}